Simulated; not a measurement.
{"formula": "MgCr2O4", "space_group": "Cmcm", "property": "refractive index and optical absorption", "method": {"name": "r²SCAN+U by independent particles, moved to HSE06's gap, without excitons, local fields, phonons or spin–orbit coupling", "program": "dft", "known_error": "We have no test on magnets, and in our tests on 54 other crystals with direct gaps over 1.2 eV, it missed the refractive index measured below the gap by 3% on average."}, "notes": ["In a magnet one shift for all transitions is crude, and those within an ion's own shell, which colour many such crystals, are missing. Its magnetic order, with its orbitals, has less symmetry than the given structure, and so adds to any difference between polarisations. Domains, or warmth, would average that part out.", "The onsets share the error of HSE06's gap. In our tests on 44 magnetic insulators of 3d metals, HSE06 missed the measured gap, mostly an edge of absorption, by 0.7 eV on average, and was usually too wide.", "The remaining notes are on the crystal's structure and ground state.", "A real form can lie above another if it is made at high pressure or temperature. DFT can also misrank two forms, as r²SCAN puts rutile above anatase, and hcp Co above bcc.", "In our tests on oxides, the gap in r²SCAN with a U missed measured ones by 0.5 eV on average, and was about as often too wide as too narrow.", "r²SCAN+U can choose the wrong magnetic order, or give one to a crystal that really has none."], "caution": "Some of these results are doubtful; see the notes after them.", "structure": {"cell": {"a": 2.839, "b": 9.535, "c": 9.691}, "sites": [["Mg", "4c", 0, 0.1121, 0.25], ["Cr", "8f", 0, 0.367, 0.0719], ["O", "4a", 0, 0, 0], ["O", "4c", 0, 0.4617, 0.25], ["O", "8f", 0, 0.2718, 0.6142]], "relaxed_in": "r²SCAN+U (U = 1 eV on Cr)", "starting_structure": "a calculated one from the Materials Project"}, "values": {"refractive_index_at_long_wavelengths": 2.1, "electronic_permittivity": 4.43, "refractive_index_at_589_nm": 2.15, "refractive_index_at_589_nm_by_polarisation": {"along a": 2.17, "along b": 2.15, "along c": 2.15}, "birefringence_at_long_wavelengths": 0.02, "birefringence_at_589_nm": 0.024, "abbe_number": 31, "onset_of_direct_absorption_at_1_per_μm_eV": 4.53, "onset_above_band_gap_eV": 0.11, "onset_of_direct_absorption_at_10_per_μm_eV": 4.97, "direct_absorption_at_589_nm_per_μm": 0, "efficiency_of_an_ideal_solar_cell_0.5_μm_thick_by_direct_absorption_percent": 0.0}, "measured": ["Measured on MgCr2O4 (magnesiochromite (spinel), Fd-3m): refractive index 2.035 (at 589 nm).", "Measured on MgCr2O4 (picrochromite, cubic, Fd-3m): refractive index 2 (at 589 nm)."], "ground_state": {"method": "r²SCAN+U", "program": "dft", "energy_above_hull_meV_per_atom": 97, "magnetic_order": "antiferromagnetic"}, "notes_on_the_results": {"notes": ["Every transition is moved up by 1.54 eV, which makes the least direct gap 4.52 eV, as in HSE06. The band gap in HSE06 is 4.42 eV, and without phonons nothing is absorbed between the two.", "The transition across r²SCAN+U's least direct gap is weak: its Kane energy 2|p|²/m is 0.04 eV, as a mean over polarisations (0.09 along a, 0.03 along b and 0.00 along c). The first transition at that point whose mean Kane energy is 1 eV or more lies 2.42 eV higher.", "Some polarisation reaches 1 per μm at 4.52 eV, and at 4.66 eV all of them do, a spread of 0.13 eV. By axis, it is first reached at 4.52 eV along a, 4.54 eV along b and 4.66 eV along c.", "Up to 12 eV, the mean ε₂, smoothed, has peaks of 3.7 at 6.2 eV and 7.1 at 8.0 eV.", "The order of its spins splits polarisations that the given structure makes alike, so the spread of the onsets is unsure, and the birefringence may owe something to that order.", "The remaining notes are on the crystal's structure and ground state.", "The crystal lies 97 meV per atom above another structure of this formula, a measured one (COD 1543900) in space group Fd-3m.", "In rougher runs, whose k-points may differ, another magnetic order has nearly the lowest one's energy, and a gap in r²SCAN+U that is about 0.4 eV narrower."]}, "run_times": {"this_property": ["HSE06 single point with band energies (28 atoms, 40 k-points, bands at 9 k-points, spin-polarised): 87 s on 16 vCPUs (AMD EPYC).", "r²SCAN+U single point with independent-particle optics, 2 runs (28 atoms, 160 k-points, spin-polarised): 77 s (1 k-point for the optics, 79 empty bands) and 28 min (106 empty bands) on 16 vCPUs (AMD EPYC).", "Together these used 8.1 vCPU-hours."]}}